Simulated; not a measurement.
{"formula": "Ba3Ge2N2", "space_group": "P2_1/m", "property": "surface energy and work function", "of": {"face": "(1 0 0)", "termination": "Ge, with Ba at 0.34 Å beneath it as cut"}, "method": {"name": "r²SCAN+rVV10 on a slab", "program": "dft", "known_error": "In our r²SCAN tests, work functions were 0.2 eV too low on average and up to 0.7 (37 faces of 16 crystals), and five elements' mean surface energies within 21% of measurement; compounds' are untested."}, "notes": ["The surface stress is rough: in our test on one face of a metal, it went from 0.8 to 1.9 N/m with the mesh and the thickness.", "The cut breaks 4.9 Ba–Ge (3.51 Å) and 4.9 Ge–Ge (2.48 Å) bonds per nm², for the two new faces together.", "The slab is bare and stoichiometric. A learned potential (PET-OMat) chose its cut and starting positions, from which r²SCAN+rVV10 relaxed it. A reconstruction may have been missed, and no other thickness was tried."], "values": {"surface_energy_J_per_m2": 0.72, "work_function_eV": 2.74, "tensile_surface_stress_averaged_over_directions_N_per_m": 0.0, "outer_atoms_move_out_from_slab_middle_A": {"Ge": -0.15}}, "structure": {"cell": {"a": 9.628, "b": 4.016, "c": 10.111, "beta": 113.67}, "sites": [["Ba", "2e", 0.0284, 0.25, 0.1738], ["Ba", "2e", 0.6158, 0.25, 0.8571], ["Ba", "2e", 0.8129, 0.25, 0.4414], ["Ge", "2e", 0.2469, 0.25, 0.8468], ["Ge", "2e", 0.4222, 0.25, 0.4453], ["N", "2e", 0.0702, 0.25, 0.6756], ["N", "2e", 0.1809, 0.25, -0.0016]], "relaxed_in": "r²SCAN+rVV10", "starting_structure": "a measured one from the Crystallography Open Database", "slab": {"atoms": 56, "thickness_A": 17.6, "surface_cell": {"a": 8.03, "b": 10.11, "gamma": 90.0}}}, "ground_state": {"method": "r²SCAN+rVV10", "program": "dft", "energy_above_hull_meV_per_atom": 0, "magnetic_order": "none"}, "notes_on_the_results": {"notes": ["Relaxing forms new Ge–Ge bonds of 2.25 Å in place of severed ones, and doubles the face's cell."]}, "run_times": {"this_property": ["The learned potential PET-OMat, first guess at the structure, which DFT may not use (14 atoms): 10 s on 4 vCPUs (AMD EPYC).", "The learned potential PET-OMat, screening and relaxations of candidate slabs, 3 runs (at most 112 atoms): from 84 s (1 face) to 6.7 min (16 faces) on 16 vCPUs (AMD EPYC), summing to 10 min.", "r²SCAN+rVV10 relaxation in a fixed cell, 5 runs (cell with vacuum): from 13 min (28 atoms, 36 k-points, 7 steps) to 36 min (56 atoms, 20 k-points, 6 steps) on 16 vCPUs, summing to 1.8 h.", "r²SCAN+rVV10 single point, 9 runs: from 42 s (14 atoms, 588 k-points) to 10 min (56 atoms, 42 k-points, cell with vacuum) on 16 vCPUs, summing to 29 min.", "Together these used 39 vCPU-hours.", "These runs were for 5 cuts of its faces together."]}}